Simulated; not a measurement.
{"formula": "Ca2Zn16Al", "space_group": "R3m", "property": "plasma frequency and Fermi velocity", "method": {"name": "r²SCAN", "program": "The DFT code and BoltzTraP2 26.3.1", "known_error": "In our tests on 28 metals, its plasma frequencies missed the measured ones by 13% in the median and were mostly too high, most of all in the magnets Fe and FeSn, at 1.7 and 2.6 times the measured."}, "notes": ["BoltzTraP2 interpolated the bands from 552 irreducible k-points. The sums over the Fermi surface are at 300 K, without spin–orbit coupling. The plasma frequency is Drude's, unscreened. All electrons are taken to have one mean free path λ, which isn't calculated. Correlations that make electrons heavier are left out."], "structure": {"cell": {"a": 8.944, "c": 13.058}, "sites": [["Ca", "3a", 0, 0, 0], ["Ca", "3a", 0, 0, 0.3225], ["Zn", "3a", 0, 0, 0.5595], ["Zn", "9b", 0.1633, 0.8367, 0.1487], ["Zn", "9b", 0.1657, 0.8343, 0.4941], ["Zn", "9b", 0.1701, 0.8299, 0.8401], ["Zn", "18c", 0, 0.2962, 0.6607], ["Al", "3a", 0, 0, 0.7574]], "relaxed_in": "r²SCAN", "starting_structure": "a calculated one from the Materials Project"}, "values": {"plasma_frequency_eV": 4.3, "rms_fermi_velocity_1e5_m_per_s": 6.89, "resistivity_times_mean_free_path_1e-16_ohm_m2": 19.6, "lowest_plasma_frequency_eV": 3.8, "highest_plasma_frequency_eV": 4.53, "resistivity_times_mean_free_path_along_best_axis_1e-16_ohm_m2": 18.2, "resistivity_times_mean_free_path_along_worst_axis_1e-16_ohm_m2": 23.5}, "ground_state": {"method": "r²SCAN", "program": "dft", "energy_above_hull_meV_per_atom": 16, "magnetic_order": "none"}, "notes_on_the_results": {"notes": ["The plasma frequency is 4.53 eV in the ab plane and 3.80 along c, with a root mean square of 4.30. On their own k-mesh, these sums have 0.24 states per eV and atom at the Fermi level.", "The resistivity times λ is 18.2 × 10⁻¹⁶ Ω m² in the ab plane and 23.5 along c, with a harmonic mean of 19.6."]}, "run_times": {"this_property": ["r²SCAN single point with band energies, 7 runs (19 atoms, 175 k-points): from 20 s (bands at 44 k-points) to 1.9 min (bands at 552 k-points) on 16 vCPUs (AMD EPYC), summing to 7.8 min.", "BoltzTraP2, band interpolation and Boltzmann transport, 4 runs (19 atoms, 6 bands): from 5 s (44 irreducible k-points) to 12 s (552 irreducible k-points) on 4 vCPUs (AMD EPYC), summing to 32 s.", "Together these used 2.1 vCPU-hours."]}}